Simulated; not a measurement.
{"material": "amorphous Ga₀.₅Hf₀.₅O₁.₅N₀.₁₇ on GaN", "family": "amorphous insulators on GaN and silicon carbide", "design": {"channel": "GaN", "host": "Hf", "guest": "Ga", "share": 0.5, "nitrogen": 0.1}, "what": "one periodic stack of amorphous Ga₀.₅Hf₀.₅O₁.₅N₀.₁₇ and GaN(0001), with two interfaces", "formula": "Ga142Hf22H18N128O74", "method": "Quenched from the melt with the learned potential PET-MAD, and partly relaxed in r²SCAN with the channel's inner planes held. The barriers use this stack's line-up, HSE06 edges for the channel, and dielectric-dependent PBE0 edges for the vibrating glass. The channel is two mirrored halves, whose backs are capped with hydrogen and face each other across a gap.", "check_against_measurements": {"summary": "Barriers for holes were compared with 18 photoemission values from three groups, mostly of simple oxides on GaN. A change of insulator within one group's values was 0.63 eV off, against 1.03 eV for predicting no change, but among the metal oxides alone it was hardly better than predicting no change. Barriers for electrons failed the same check (1.6 eV off, no better than no change), and oxynitrides, the interface's own dipole and the other properties are unchecked.", "properties": {"barrier for holes": {"bar": "missed, with an error in a change of 0.63 eV, where 0.5 was allowed and predicting no change gives 1.03", "least_change_taken_as_resolved": "0.65 eV"}}, "failed": {"barrier for electrons": "an error in a change of 1.63 eV, against a bar of 0.50 and 1.60 for predicting no change"}}, "known_limit": "Against 12 measured cases on GaN and SiC, ten of this method's conduction edges were within about 0.8 eV, as often high as low. MgO's was about 3 eV too low, and that of an oxide of Al and Ti 1.5 eV too high. So a change in the barrier for electrons between insulators was no better than predicting none.", "caveats": ["By our own rule, a cell is partly crystallised if its cations' strongest Bragg peak is over half a perfect crystal's. Glassy ones have 0.15 to 0.4 of it, and some lie between.", "The hybrid's gaps of these glasses can miss those of real films by about 2 eV either way. Silica's is 9.9 eV against a measured 8.9 (Afanas'ev and Stesmans, 2000), and MgO's barriers on GaN are 2.3 eV for holes and 0.1 for electrons, against a measured 1.2 and 2.8 (Supardan and colleagues, 2019)."], "against_photoemission": "This very pair wasn't compared. In the check's Ga₂O₃ on GaN, the insulator's conduction edge over the channel's valence edge is 0.38 eV below one group's measured value, and the barrier for holes is within 0.1 eV of one group's measured value. In the check's HfO₂ on GaN, the barrier for holes is 0.31 eV above the median of 2 series of measurements (whose values span 1.3 eV). Nitrogen moves the valence edge, and this design may miss by another amount.", "quench_ps": 13.8, "partly_crystallised": false, "strongest_bragg_peak_of_the_cations": 0.25, "barriers_ev": {"electrons": 0.996, "holes": 0.893}, "r2scan_gap_at_one_k_point_ev": 2.264, "largest_force_left_ev_angstrom": 0.063, "structure_from_learned_potential": {"lattice_angstrom": [[9.567, 5.524, 0.0], [-9.567, 5.524, 0.0], [0.0, 0.0, 46.55]], "sites_fractional": [["Ga", 0.9988, 0.5024, 0.6045], ["Ga", 0.1596, 0.8333, 0.6015], ["Ga", 0.9906, 0.0003, 0.6053], ["Ga", 0.1608, 0.3338, 0.6036], ["Ga", 0.328, 0.6659, 0.6006], ["Ga", 0.3313, 0.1713, 0.6026], ["Ga", 0.5014, 0.5011, 0.6053], ["Ga", 0.6588, 0.8332, 0.6026], ["Ga", 0.4938, 0.9967, 0.6013], ["Ga", 0.666, 0.334, 0.6034], ["Ga", 0.831, 0.6676, 0.6011], ["Ga", 0.8268, 0.1647, 0.6003], ["N", 0.1609, 0.6674, 0.5882], ["N", 0.3274, 0.0017, 0.589], ["N", 0.1613, 0.1664, 0.5905], ["N", 0.3337, 0.4982, 0.5899], ["N", 0.4944, 0.832, 0.5875], ["N", 0.5, 0.3361, 0.5898], ["N", 0.6628, 0.6665, 0.5893], ["N", 0.8264, 0.9979, 0.5881], ["N", 0.6588, 0.1658, 0.5884], ["N", 0.8314, 0.4999, 0.5891], ["N", 0.9952, 0.8371, 0.5888], ["N", 0.9953, 0.3348, 0.5889], ["Ga", 0.1653, 0.6664, 0.5467], ["Ga", 0.3325, 0.0002, 0.5469], ["Ga", 0.1653, 0.1662, 0.5479], ["Ga", 0.3339, 0.4992, 0.5475], ["Ga", 0.4999, 0.8333, 0.5463], ["Ga", 0.5005, 0.3343, 0.5475], ["Ga", 0.6656, 0.6663, 0.5473], ["Ga", 0.8328, 0.9992, 0.5468], ["Ga", 0.6655, 0.1668, 0.5467], ["Ga", 0.8335, 0.4997, 0.5472], ["Ga", 0.9994, 0.8345, 0.547], ["Ga", 1.0, 0.3342, 0.5471], ["N", 0.0, 0.5, 0.5332], ["N", 0.1667, 0.8333, 0.5332], ["N", 0.0, 0.0, 0.5332], ["N", 0.1667, 0.3333, 0.5332], ["N", 0.3333, 0.6667, 0.5332], ["N", 0.3333, 0.1667, 0.5332], ["N", 0.5, 0.5, 0.5332], ["N", 0.6667, 0.8333, 0.5332], ["N", 0.5, 0.0, 0.5332], ["N", 0.6667, 0.3333, 0.5332], ["N", 0.8333, 0.6667, 0.5332], ["N", 0.8333, 0.1667, 0.5332], ["Ga", 0.0, 0.5, 0.4911], ["Ga", 0.1667, 0.8333, 0.4911], ["Ga", 0.0, 0.0, 0.4911], ["Ga", 0.1667, 0.3333, 0.4911], ["Ga", 0.3333, 0.6667, 0.4911], ["Ga", 0.3333, 0.1667, 0.4911], ["Ga", 0.5, 0.5, 0.4911], ["Ga", 0.6667, 0.8333, 0.4911], ["Ga", 0.5, 0.0, 0.4911], ["Ga", 0.6667, 0.3333, 0.4911], ["Ga", 0.8333, 0.6667, 0.4911], ["Ga", 0.8333, 0.1667, 0.4911], ["N", 0.1667, 0.6667, 0.4774], ["N", 0.3333, 1.0, 0.4774], ["N", 0.1667, 0.1667, 0.4774], ["N", 0.3333, 0.5, 0.4774], ["N", 0.5, 0.8333, 0.4774], ["N", 0.5, 0.3333, 0.4774], ["N", 0.6667, 0.6667, 0.4774], ["N", 0.8333, 1.0, 0.4774], ["N", 0.6667, 0.1667, 0.4774], ["N", 0.8333, 0.5, 0.4774], ["N", 0.0, 0.8333, 0.4774], ["N", 1.0, 0.3333, 0.4774], ["Ga", 0.1667, 0.6667, 0.4354], ["Ga", 0.3333, 1.0, 0.4354], ["Ga", 0.1667, 0.1667, 0.4354], ["Ga", 0.3333, 0.5, 0.4354], ["Ga", 0.5, 0.8333, 0.4354], ["Ga", 0.5, 0.3333, 0.4354], ["Ga", 0.6667, 0.6667, 0.4354], ["Ga", 0.8333, 1.0, 0.4354], ["Ga", 0.6667, 0.1667, 0.4354], ["Ga", 0.8333, 0.5, 0.4354], ["Ga", 0.0, 0.8333, 0.4354], ["Ga", 1.0, 0.3333, 0.4354], ["N", 0.0, 0.5, 0.4216], ["N", 0.1667, 0.8333, 0.4216], ["N", 0.0, 0.0, 0.4216], ["N", 0.1667, 0.3333, 0.4216], ["N", 0.3333, 0.6667, 0.4216], ["N", 0.3333, 0.1667, 0.4216], ["N", 0.5, 0.5, 0.4216], ["N", 0.6667, 0.8333, 0.4216], ["N", 0.5, 0.0, 0.4216], ["N", 0.6667, 0.3333, 0.4216], ["N", 0.8333, 0.6667, 0.4216], ["N", 0.8333, 0.1667, 0.4216], ["Ga", 0.0, 0.5, 0.3796], ["Ga", 0.1667, 0.8333, 0.3796], ["Ga", 0.0, 0.0, 0.3796], ["Ga", 0.1667, 0.3333, 0.3796], ["Ga", 0.3333, 0.6667, 0.3796], ["Ga", 0.3333, 0.1667, 0.3796], ["Ga", 0.5, 0.5, 0.3796], ["Ga", 0.6667, 0.8333, 0.3796], ["Ga", 0.5, 0.0, 0.3796], ["Ga", 0.6667, 0.3333, 0.3796], ["Ga", 0.8333, 0.6667, 0.3796], ["Ga", 0.8333, 0.1667, 0.3796], ["N", 0.1667, 0.6667, 0.3658], ["N", 0.3333, 1.0, 0.3658], ["N", 0.1667, 0.1667, 0.3658], ["N", 0.3333, 0.5, 0.3658], ["N", 0.5, 0.8333, 0.3658], ["N", 0.5, 0.3333, 0.3658], ["N", 0.6667, 0.6667, 0.3658], ["N", 0.8333, 1.0, 0.3658], ["N", 0.6667, 0.1667, 0.3658], ["N", 0.8333, 0.5, 0.3658], ["N", 0.0, 0.8333, 0.3658], ["N", 1.0, 0.3333, 0.3658], ["H", 0.3333, 1.0, 0.3439], ["H", 0.1667, 0.1667, 0.3439], ["H", 0.3333, 0.5, 0.3439], ["H", 0.5, 0.8333, 0.3439], ["H", 0.6667, 0.6667, 0.3439], ["H", 0.6667, 0.1667, 0.3439], ["H", 0.8333, 0.5, 0.3439], ["H", 0.0, 0.8333, 0.3439], ["H", 1.0, 0.3333, 0.3439], ["Ga", 0.999, 0.4968, 0.0004], ["Ga", 0.1608, 0.8251, 0.9981], ["Ga", 0.9996, 0.9962, 0.0019], ["Ga", 0.1643, 0.3274, 0.9986], ["Ga", 0.3339, 0.6636, 0.0005], ["Ga", 0.3329, 0.1601, 0.9978], ["Ga", 0.4977, 0.4936, 0.0002], ["Ga", 0.6627, 0.8288, 0.0044], ["Ga", 0.4942, 0.9935, 0.9991], ["Ga", 0.6644, 0.3277, 0.0014], ["Ga", 0.8299, 0.6606, 0.9994], ["Ga", 0.8316, 0.161, 0.0021], ["N", 0.1655, 0.6625, 0.013], ["N", 0.3274, 0.9923, 0.0129], ["N", 0.1683, 0.1628, 0.0137], ["N", 0.3316, 0.4955, 0.0138], ["N", 0.4952, 0.8307, 0.0151], ["N", 0.4972, 0.3267, 0.0137], ["N", 0.6641, 0.6602, 0.0139], ["N", 0.8338, 0.9968, 0.0154], ["N", 0.662, 0.1591, 0.0136], ["N", 0.8312, 0.4946, 0.0141], ["N", 0.9974, 0.8276, 0.0134], ["N", 0.999, 0.3301, 0.0137], ["Ga", 0.1668, 0.6667, 0.0554], ["Ga", 0.3324, 0.9993, 0.055], ["Ga", 0.1678, 0.1669, 0.0554], ["Ga", 0.3331, 0.4993, 0.0555], ["Ga", 0.4985, 0.8334, 0.0564], ["Ga", 0.499, 0.332, 0.0556], ["Ga", 0.6665, 0.6648, 0.056], ["Ga", 0.8342, 0.0003, 0.0568], ["Ga", 0.6654, 0.1651, 0.0558], ["Ga", 0.8332, 0.4995, 0.0559], ["Ga", 0.0002, 0.8325, 0.0555], ["Ga", 0.0009, 0.3335, 0.0557], ["N", 0.0, 0.5, 0.0695], ["N", 0.1667, 0.8333, 0.0695], ["N", 0.0, 0.0, 0.0695], ["N", 0.1667, 0.3333, 0.0695], ["N", 0.3333, 0.6667, 0.0695], ["N", 0.3333, 0.1667, 0.0695], ["N", 0.5, 0.5, 0.0695], ["N", 0.6667, 0.8333, 0.0695], ["N", 0.5, 0.0, 0.0695], ["N", 0.6667, 0.3333, 0.0695], ["N", 0.8333, 0.6667, 0.0695], ["N", 0.8333, 0.1667, 0.0695], ["Ga", 0.0, 0.5, 0.1116], ["Ga", 0.1667, 0.8333, 0.1116], ["Ga", 0.0, 0.0, 0.1116], ["Ga", 0.1667, 0.3333, 0.1116], ["Ga", 0.3333, 0.6667, 0.1116], ["Ga", 0.3333, 0.1667, 0.1116], ["Ga", 0.5, 0.5, 0.1116], ["Ga", 0.6667, 0.8333, 0.1116], ["Ga", 0.5, 0.0, 0.1116], ["Ga", 0.6667, 0.3333, 0.1116], ["Ga", 0.8333, 0.6667, 0.1116], ["Ga", 0.8333, 0.1667, 0.1116], ["N", 0.1667, 0.6667, 0.1253], ["N", 0.3333, 1.0, 0.1253], ["N", 0.1667, 0.1667, 0.1253], ["N", 0.3333, 0.5, 0.1253], ["N", 0.5, 0.8333, 0.1253], ["N", 0.5, 0.3333, 0.1253], ["N", 0.6667, 0.6667, 0.1253], ["N", 0.8333, 1.0, 0.1253], ["N", 0.6667, 0.1667, 0.1253], ["N", 0.8333, 0.5, 0.1253], ["N", 0.0, 0.8333, 0.1253], ["N", 1.0, 0.3333, 0.1253], ["Ga", 0.1667, 0.6667, 0.1674], ["Ga", 0.3333, 1.0, 0.1674], ["Ga", 0.1667, 0.1667, 0.1674], ["Ga", 0.3333, 0.5, 0.1674], ["Ga", 0.5, 0.8333, 0.1674], ["Ga", 0.5, 0.3333, 0.1674], ["Ga", 0.6667, 0.6667, 0.1674], ["Ga", 0.8333, 1.0, 0.1674], ["Ga", 0.6667, 0.1667, 0.1674], ["Ga", 0.8333, 0.5, 0.1674], ["Ga", 0.0, 0.8333, 0.1674], ["Ga", 1.0, 0.3333, 0.1674], ["N", 0.0, 0.5, 0.1811], ["N", 0.1667, 0.8333, 0.1811], ["N", 0.0, 0.0, 0.1811], ["N", 0.1667, 0.3333, 0.1811], ["N", 0.3333, 0.6667, 0.1811], ["N", 0.3333, 0.1667, 0.1811], ["N", 0.5, 0.5, 0.1811], ["N", 0.6667, 0.8333, 0.1811], ["N", 0.5, 0.0, 0.1811], ["N", 0.6667, 0.3333, 0.1811], ["N", 0.8333, 0.6667, 0.1811], ["N", 0.8333, 0.1667, 0.1811], ["Ga", 0.0, 0.5, 0.2232], ["Ga", 0.1667, 0.8333, 0.2232], ["Ga", 0.0, 0.0, 0.2232], ["Ga", 0.1667, 0.3333, 0.2232], ["Ga", 0.3333, 0.6667, 0.2232], ["Ga", 0.3333, 0.1667, 0.2232], ["Ga", 0.5, 0.5, 0.2232], ["Ga", 0.6667, 0.8333, 0.2232], ["Ga", 0.5, 0.0, 0.2232], ["Ga", 0.6667, 0.3333, 0.2232], ["Ga", 0.8333, 0.6667, 0.2232], ["Ga", 0.8333, 0.1667, 0.2232], ["N", 0.1667, 0.6667, 0.2369], ["N", 0.3333, 1.0, 0.2369], ["N", 0.1667, 0.1667, 0.2369], ["N", 0.3333, 0.5, 0.2369], ["N", 0.5, 0.8333, 0.2369], ["N", 0.5, 0.3333, 0.2369], ["N", 0.6667, 0.6667, 0.2369], ["N", 0.8333, 1.0, 0.2369], ["N", 0.6667, 0.1667, 0.2369], ["N", 0.8333, 0.5, 0.2369], ["N", 0.0, 0.8333, 0.2369], ["N", 1.0, 0.3333, 0.2369], ["H", 0.3333, 1.0, 0.2588], ["H", 0.1667, 0.1667, 0.2588], ["H", 0.3333, 0.5, 0.2588], ["H", 0.5, 0.8333, 0.2588], ["H", 0.6667, 0.6667, 0.2588], ["H", 0.6667, 0.1667, 0.2588], ["H", 0.8333, 0.5, 0.2588], ["H", 0.0, 0.8333, 0.2588], ["H", 1.0, 0.3333, 0.2588], ["Hf", 0.6678, 0.1319, 0.718], ["O", 0.3267, 0.688, 0.8512], ["Hf", 0.8367, 0.3266, 0.9408], ["N", 0.7276, 0.9355, 0.9121], ["O", 0.2266, 0.4146, 0.8103], ["O", 0.4962, 0.1491, 0.686], ["Hf", 0.4643, 0.8075, 0.6675], ["Hf", 0.6919, 0.1487, 0.832], ["O", 0.6953, 0.6112, 0.7425], ["O", 0.468, 0.9682, 0.9589], ["O", 0.5335, 0.2321, 0.9012], ["O", 0.2281, 0.0039, 0.7], ["O", 0.2708, 0.1503, 0.8029], ["O", 0.9909, 0.0074, 0.9615], ["O", 0.623, 0.7344, 0.8581], ["Ga", 0.8588, 0.0962, 0.8921], ["O", 0.6647, 0.8569, 0.966], ["O", 0.0536, 0.8524, 0.7457], ["Hf", 0.0262, 0.2838, 0.7216], ["O", 0.6848, 0.981, 0.8058], ["O", 0.6258, 0.5104, 0.9005], ["Ga", 0.9067, 0.5149, 0.7165], ["O", 0.7555, 0.3568, 0.7012], ["O", 0.4564, 0.3547, 0.7005], ["O", 0.0734, 0.615, 0.8937], ["O", 0.2706, 0.5047, 0.8976], ["O", 0.9942, 0.0899, 0.8016], ["Ga", 0.9902, 0.6758, 0.6591], ["Hf", 0.2767, 0.6168, 0.7633], ["Hf", 0.5123, 0.3204, 0.9351], ["O", 0.8544, 0.8992, 0.7599], ["Ga", 0.5634, 0.576, 0.7694], ["O", 0.7748, 0.813, 0.6905], ["O", 0.454, 0.9545, 0.6401], ["Hf", 0.1682, 0.1561, 0.9374], ["Hf", 0.8042, 0.004, 0.6664], ["O", 0.898, 0.2741, 0.9042], ["O", 0.1515, 0.3559, 0.6422], ["Hf", 0.8444, 0.3253, 0.6654], ["O", 0.3367, 0.3221, 0.9138], ["O", 0.6635, 0.313, 0.9607], ["O", 0.3601, 0.1798, 0.6425], ["Ga", 0.9406, 0.7866, 0.8304], ["Hf", 0.0317, 0.2385, 0.8306], ["O", 0.9142, 0.5354, 0.7568], ["N", 0.6373, 0.8194, 0.6432], ["O", 0.596, 0.6759, 0.8031], ["O", 0.0479, 0.426, 0.8495], ["O", 0.0288, 0.459, 0.6989], ["O", 0.6104, 0.9686, 0.6893], ["O", 0.7958, 0.6194, 0.8386], ["Ga", 0.1627, 0.8196, 0.7141], ["O", 0.8581, 0.1323, 0.8542], ["O", 0.8357, 0.6745, 0.6416], ["O", 0.5438, 0.5014, 0.6464], ["O", 0.5313, 0.1774, 0.7424], ["Hf", 0.8497, 0.7788, 0.7271], ["O", 0.1928, 0.9919, 0.9127], ["Ga", 0.0575, 0.7107, 0.7721], ["O", 0.3992, 0.6189, 0.6877], ["Hf", 0.3373, 0.4933, 0.9391], ["Hf", 0.8163, 0.0576, 0.7714], ["O", 0.1492, 0.8058, 0.9575], ["O", 0.2055, 0.3691, 0.7002], ["O", 0.0981, 0.5827, 0.7957], ["N", 0.1768, 0.324, 0.9586], ["O", 0.0467, 0.8311, 0.7987], ["Ga", 0.0396, 0.9406, 0.8905], ["O", 0.1403, 0.8401, 0.6418], ["Hf", 0.1875, 0.5049, 0.6676], ["O", 0.2977, 0.8182, 0.6873], ["O", 0.8374, 0.4678, 0.9131], ["N", 0.9717, 0.6944, 0.6999], ["N", 0.0008, 0.513, 0.6459], ["O", 0.8406, 0.6506, 0.9608], ["O", 0.4936, 0.4028, 0.7873], ["O", 0.3569, 0.8261, 0.9115], ["O", 0.5529, 0.9749, 0.8507], ["N", 0.3403, 0.1458, 0.9565], ["O", 0.8817, 0.2601, 0.8033], ["Ga", 0.6177, 0.5864, 0.8343], ["O", 0.5191, 0.6694, 0.9188], ["Ga", 0.9487, 0.4014, 0.7755], ["Hf", 0.6907, 0.7161, 0.8972], ["O", 0.2116, 0.7417, 0.7466], ["Ga", 0.3875, 0.1674, 0.7164], ["Ga", 0.6106, 0.37, 0.8736], ["O", 0.3771, 0.7177, 0.7977], ["Ga", 0.929, 0.43, 0.8788], ["N", 0.8643, 0.1758, 0.6936], ["Ga", 0.521, 0.323, 0.6635], ["Ga", 0.6884, 0.69, 0.6569], ["Hf", 0.319, 0.9937, 0.6625], ["Ga", 0.1965, 0.5585, 0.8264], ["O", 0.4148, 0.5598, 0.7464], ["O", 0.6555, 0.9913, 0.7458], ["O", 0.899, 0.7705, 0.9065], ["O", 0.1109, 0.4312, 0.7552], ["Hf", 0.4534, 0.2104, 0.7793], ["O", 0.0298, 0.1413, 0.7469], ["O", 0.9851, 0.4943, 0.96], ["Hf", 0.5186, 0.8395, 0.9348], ["O", 0.1938, 0.2556, 0.8544], ["O", 0.2836, 0.1401, 0.7502], ["O", 0.4905, 0.4719, 0.9601], ["Hf", 0.5309, 0.8134, 0.8281], ["Ga", 0.2579, 0.6685, 0.8882], ["Ga", 0.3288, 0.3914, 0.8775], ["O", 0.9543, 0.0071, 0.6433], ["O", 0.8463, 0.2479, 0.7483], ["Ga", 0.3914, 0.4751, 0.7094], ["O", 0.0215, 0.093, 0.9045], ["N", 0.4767, 0.4126, 0.8504], ["Hf", 0.9689, 0.6595, 0.9318], ["O", 0.7492, 0.3358, 0.8583], ["O", 0.364, 0.6663, 0.9608], ["O", 0.8001, 0.1561, 0.6396], ["O", 0.3107, 0.6603, 0.6398], ["O", 0.5663, 0.1797, 0.8073], ["Ga", 0.3321, 0.3235, 0.8205], ["Hf", 0.0947, 0.0332, 0.7718], ["Ga", 0.3051, 0.9573, 0.9387], ["O", 0.9981, 0.9311, 0.8535], ["O", 0.8304, 0.1559, 0.9615], ["O", 0.6773, 0.3333, 0.644], ["Ga", 0.8261, 0.9902, 0.9477]]}, "structure_after_r2scan": {"lattice_angstrom": [[9.567, 5.524, 0.0], [-9.567, 5.524, 0.0], [0.0, 0.0, 46.55]], "sites_fractional": [["Ga", 0.0023, 0.5043, 0.6045], ["Ga", 0.1632, 0.8351, 0.6014], ["Ga", 0.9952, 0.0023, 0.605], ["Ga", 0.1644, 0.3357, 0.6035], ["Ga", 0.3319, 0.6677, 0.6008], ["Ga", 0.3354, 0.173, 0.6024], ["Ga", 0.5054, 0.5025, 0.6052], ["Ga", 0.663, 0.8351, 0.6027], ["Ga", 0.4971, 0.9978, 0.6014], ["Ga", 0.6696, 0.3354, 0.6032], ["Ga", 0.8343, 0.6688, 0.6012], ["Ga", 0.8303, 0.1662, 0.6004], ["N", 0.165, 0.6692, 0.5884], ["N", 0.3311, 0.003, 0.589], ["N", 0.1654, 0.1685, 0.5904], ["N", 0.3373, 0.5, 0.5899], ["N", 0.498, 0.8334, 0.5876], ["N", 0.5038, 0.3379, 0.5896], ["N", 0.6662, 0.668, 0.5893], ["N", 0.8304, 0.9999, 0.5882], ["N", 0.662, 0.1668, 0.5885], ["N", 0.8347, 0.5016, 0.589], ["N", 0.9983, 0.8383, 0.5888], ["N", 0.9985, 0.3363, 0.5889], ["Ga", 0.1658, 0.6666, 0.5468], ["Ga", 0.333, 0.0004, 0.547], ["Ga", 0.1658, 0.1666, 0.5478], ["Ga", 0.3345, 0.4995, 0.5476], ["Ga", 0.5002, 0.8334, 0.5464], ["Ga", 0.501, 0.3347, 0.5474], ["Ga", 0.666, 0.6665, 0.5473], ["Ga", 0.8331, 0.9995, 0.5469], ["Ga", 0.6659, 0.1669, 0.5468], ["Ga", 0.834, 0.5, 0.5472], ["Ga", 0.9996, 0.8347, 0.547], ["Ga", 0.0002, 0.3344, 0.5472], ["N", 0.0, 0.5, 0.5332], ["N", 0.1667, 0.8333, 0.5332], ["N", 0.0, 0.0, 0.5332], ["N", 0.1667, 0.3333, 0.5332], ["N", 0.3333, 0.6667, 0.5332], ["N", 0.3333, 0.1667, 0.5332], ["N", 0.5, 0.5, 0.5332], ["N", 0.6667, 0.8333, 0.5332], ["N", 0.5, 0.0, 0.5332], ["N", 0.6667, 0.3333, 0.5332], ["N", 0.8333, 0.6667, 0.5332], ["N", 0.8333, 0.1667, 0.5332], ["Ga", 0.0, 0.5, 0.4911], ["Ga", 0.1667, 0.8333, 0.4911], ["Ga", 0.0, 0.0, 0.4911], ["Ga", 0.1667, 0.3333, 0.4911], ["Ga", 0.3333, 0.6667, 0.4911], ["Ga", 0.3333, 0.1667, 0.4911], ["Ga", 0.5, 0.5, 0.4911], ["Ga", 0.6667, 0.8333, 0.4911], ["Ga", 0.5, 0.0, 0.4911], ["Ga", 0.6667, 0.3333, 0.4911], ["Ga", 0.8333, 0.6667, 0.4911], ["Ga", 0.8333, 0.1667, 0.4911], ["N", 0.1667, 0.6667, 0.4774], ["N", 0.3333, 1.0, 0.4774], ["N", 0.1667, 0.1667, 0.4774], ["N", 0.3333, 0.5, 0.4774], ["N", 0.5, 0.8333, 0.4774], ["N", 0.5, 0.3333, 0.4774], ["N", 0.6667, 0.6667, 0.4774], ["N", 0.8333, 1.0, 0.4774], ["N", 0.6667, 0.1667, 0.4774], ["N", 0.8333, 0.5, 0.4774], ["N", 0.0, 0.8333, 0.4774], ["N", 1.0, 0.3333, 0.4774], ["Ga", 0.1667, 0.6667, 0.4354], ["Ga", 0.3333, 1.0, 0.4354], ["Ga", 0.1667, 0.1667, 0.4354], ["Ga", 0.3333, 0.5, 0.4354], ["Ga", 0.5, 0.8333, 0.4354], ["Ga", 0.5, 0.3333, 0.4354], ["Ga", 0.6667, 0.6667, 0.4354], ["Ga", 0.8333, 1.0, 0.4354], ["Ga", 0.6667, 0.1667, 0.4354], ["Ga", 0.8333, 0.5, 0.4354], ["Ga", 0.0, 0.8333, 0.4354], ["Ga", 1.0, 0.3333, 0.4354], ["N", 0.0, 0.5, 0.4216], ["N", 0.1667, 0.8333, 0.4216], ["N", 0.0, 0.0, 0.4216], ["N", 0.1667, 0.3333, 0.4216], ["N", 0.3333, 0.6667, 0.4216], ["N", 0.3333, 0.1667, 0.4216], ["N", 0.5, 0.5, 0.4216], ["N", 0.6667, 0.8333, 0.4216], ["N", 0.5, 0.0, 0.4216], ["N", 0.6667, 0.3333, 0.4216], ["N", 0.8333, 0.6667, 0.4216], ["N", 0.8333, 0.1667, 0.4216], ["Ga", 0.0, 0.5, 0.3796], ["Ga", 0.1667, 0.8333, 0.3796], ["Ga", 0.0, 0.0, 0.3796], ["Ga", 0.1667, 0.3333, 0.3796], ["Ga", 0.3333, 0.6667, 0.3796], ["Ga", 0.3333, 0.1667, 0.3796], ["Ga", 0.5, 0.5, 0.3796], ["Ga", 0.6667, 0.8333, 0.3796], ["Ga", 0.5, 0.0, 0.3796], ["Ga", 0.6667, 0.3333, 0.3796], ["Ga", 0.8333, 0.6667, 0.3796], ["Ga", 0.8333, 0.1667, 0.3796], ["N", 0.1667, 0.6667, 0.3658], ["N", 0.3333, 1.0, 0.3658], ["N", 0.1667, 0.1667, 0.3658], ["N", 0.3333, 0.5, 0.3658], ["N", 0.5, 0.8333, 0.3658], ["N", 0.5, 0.3333, 0.3658], ["N", 0.6667, 0.6667, 0.3658], ["N", 0.8333, 1.0, 0.3658], ["N", 0.6667, 0.1667, 0.3658], ["N", 0.8333, 0.5, 0.3658], ["N", 0.0, 0.8333, 0.3658], ["N", 1.0, 0.3333, 0.3658], ["H", 0.3333, 1.0, 0.3439], ["H", 0.1667, 0.1667, 0.3439], ["H", 0.3333, 0.5, 0.3439], ["H", 0.5, 0.8333, 0.3439], ["H", 0.6667, 0.6667, 0.3439], ["H", 0.6667, 0.1667, 0.3439], ["H", 0.8333, 0.5, 0.3439], ["H", 0.0, 0.8333, 0.3439], ["H", 1.0, 0.3333, 0.3439], ["Ga", 0.0024, 0.5004, 0.0004], ["Ga", 0.1647, 0.829, 0.9982], ["Ga", 0.0033, 0.0, 0.0016], ["Ga", 0.1679, 0.3313, 0.9982], ["Ga", 0.3376, 0.6674, 0.0004], ["Ga", 0.3371, 0.1637, 0.9977], ["Ga", 0.5012, 0.4972, 0.0002], ["Ga", 0.6663, 0.8324, 0.0041], ["Ga", 0.4977, 0.9968, 0.9992], ["Ga", 0.6678, 0.3314, 0.0014], ["Ga", 0.8336, 0.6642, 0.9992], ["Ga", 0.8345, 0.1648, 0.0019], ["N", 0.169, 0.666, 0.013], ["N", 0.331, 0.9954, 0.0129], ["N", 0.1718, 0.1663, 0.0135], ["N", 0.3351, 0.4991, 0.0137], ["N", 0.4991, 0.834, 0.015], ["N", 0.5009, 0.3305, 0.0136], ["N", 0.6676, 0.6638, 0.0138], ["N", 0.8373, 0.0007, 0.0152], ["N", 0.6651, 0.1625, 0.0137], ["N", 0.8345, 0.4983, 0.0141], ["N", 0.0009, 0.8312, 0.0133], ["N", 0.0021, 0.3333, 0.0136], ["Ga", 0.1672, 0.6671, 0.0554], ["Ga", 0.3326, 0.9995, 0.055], ["Ga", 0.1683, 0.1674, 0.0553], ["Ga", 0.3333, 0.4996, 0.0554], ["Ga", 0.4989, 0.8337, 0.0564], ["Ga", 0.4993, 0.3324, 0.0556], ["Ga", 0.6668, 0.6653, 0.0559], ["Ga", 0.8346, 0.0007, 0.0567], ["Ga", 0.6658, 0.1656, 0.0558], ["Ga", 0.8336, 0.5, 0.0558], ["Ga", 0.0004, 0.8329, 0.0554], ["Ga", 0.0013, 0.3339, 0.0556], ["N", 0.0, 0.5, 0.0695], ["N", 0.1667, 0.8333, 0.0695], ["N", 0.0, 0.0, 0.0695], ["N", 0.1667, 0.3333, 0.0695], ["N", 0.3333, 0.6667, 0.0695], ["N", 0.3333, 0.1667, 0.0695], ["N", 0.5, 0.5, 0.0695], ["N", 0.6667, 0.8333, 0.0695], ["N", 0.5, 0.0, 0.0695], ["N", 0.6667, 0.3333, 0.0695], ["N", 0.8333, 0.6667, 0.0695], ["N", 0.8333, 0.1667, 0.0695], ["Ga", 0.0, 0.5, 0.1116], ["Ga", 0.1667, 0.8333, 0.1116], ["Ga", 0.0, 0.0, 0.1116], ["Ga", 0.1667, 0.3333, 0.1116], ["Ga", 0.3333, 0.6667, 0.1116], ["Ga", 0.3333, 0.1667, 0.1116], ["Ga", 0.5, 0.5, 0.1116], ["Ga", 0.6667, 0.8333, 0.1116], ["Ga", 0.5, 0.0, 0.1116], ["Ga", 0.6667, 0.3333, 0.1116], ["Ga", 0.8333, 0.6667, 0.1116], ["Ga", 0.8333, 0.1667, 0.1116], ["N", 0.1667, 0.6667, 0.1253], ["N", 0.3333, 1.0, 0.1253], ["N", 0.1667, 0.1667, 0.1253], ["N", 0.3333, 0.5, 0.1253], ["N", 0.5, 0.8333, 0.1253], ["N", 0.5, 0.3333, 0.1253], ["N", 0.6667, 0.6667, 0.1253], ["N", 0.8333, 1.0, 0.1253], ["N", 0.6667, 0.1667, 0.1253], ["N", 0.8333, 0.5, 0.1253], ["N", 0.0, 0.8333, 0.1253], ["N", 1.0, 0.3333, 0.1253], ["Ga", 0.1667, 0.6667, 0.1674], ["Ga", 0.3333, 1.0, 0.1674], ["Ga", 0.1667, 0.1667, 0.1674], ["Ga", 0.3333, 0.5, 0.1674], ["Ga", 0.5, 0.8333, 0.1674], ["Ga", 0.5, 0.3333, 0.1674], ["Ga", 0.6667, 0.6667, 0.1674], ["Ga", 0.8333, 1.0, 0.1674], ["Ga", 0.6667, 0.1667, 0.1674], ["Ga", 0.8333, 0.5, 0.1674], ["Ga", 0.0, 0.8333, 0.1674], ["Ga", 1.0, 0.3333, 0.1674], ["N", 0.0, 0.5, 0.1811], ["N", 0.1667, 0.8333, 0.1811], ["N", 0.0, 0.0, 0.1811], ["N", 0.1667, 0.3333, 0.1811], ["N", 0.3333, 0.6667, 0.1811], ["N", 0.3333, 0.1667, 0.1811], ["N", 0.5, 0.5, 0.1811], ["N", 0.6667, 0.8333, 0.1811], ["N", 0.5, 0.0, 0.1811], ["N", 0.6667, 0.3333, 0.1811], ["N", 0.8333, 0.6667, 0.1811], ["N", 0.8333, 0.1667, 0.1811], ["Ga", 0.0, 0.5, 0.2232], ["Ga", 0.1667, 0.8333, 0.2232], ["Ga", 0.0, 0.0, 0.2232], ["Ga", 0.1667, 0.3333, 0.2232], ["Ga", 0.3333, 0.6667, 0.2232], ["Ga", 0.3333, 0.1667, 0.2232], ["Ga", 0.5, 0.5, 0.2232], ["Ga", 0.6667, 0.8333, 0.2232], ["Ga", 0.5, 0.0, 0.2232], ["Ga", 0.6667, 0.3333, 0.2232], ["Ga", 0.8333, 0.6667, 0.2232], ["Ga", 0.8333, 0.1667, 0.2232], ["N", 0.1667, 0.6667, 0.2369], ["N", 0.3333, 1.0, 0.2369], ["N", 0.1667, 0.1667, 0.2369], ["N", 0.3333, 0.5, 0.2369], ["N", 0.5, 0.8333, 0.2369], ["N", 0.5, 0.3333, 0.2369], ["N", 0.6667, 0.6667, 0.2369], ["N", 0.8333, 1.0, 0.2369], ["N", 0.6667, 0.1667, 0.2369], ["N", 0.8333, 0.5, 0.2369], ["N", 0.0, 0.8333, 0.2369], ["N", 1.0, 0.3333, 0.2369], ["H", 0.3333, 1.0, 0.2588], ["H", 0.1667, 0.1667, 0.2588], ["H", 0.3333, 0.5, 0.2588], ["H", 0.5, 0.8333, 0.2588], ["H", 0.6667, 0.6667, 0.2588], ["H", 0.6667, 0.1667, 0.2588], ["H", 0.8333, 0.5, 0.2588], ["H", 0.0, 0.8333, 0.2588], ["H", 1.0, 0.3333, 0.2588], ["Hf", 0.6801, 0.1362, 0.7186], ["O", 0.3401, 0.6996, 0.8517], ["Hf", 0.8435, 0.336, 0.9405], ["N", 0.7379, 0.9464, 0.912], ["O", 0.2433, 0.4309, 0.8098], ["O", 0.5053, 0.155, 0.6856], ["Hf", 0.4753, 0.8138, 0.6679], ["Hf", 0.7049, 0.1582, 0.8321], ["O", 0.7073, 0.6196, 0.742], ["O", 0.4749, 0.9752, 0.9592], ["O", 0.5476, 0.2436, 0.9016], ["O", 0.2394, 0.0092, 0.7001], ["O", 0.2851, 0.1629, 0.8029], ["O", 0.9987, 0.0168, 0.9613], ["O", 0.637, 0.744, 0.8582], ["Ga", 0.8707, 0.1078, 0.892], ["O", 0.672, 0.864, 0.9658], ["O", 0.0676, 0.8591, 0.7457], ["Hf", 0.0388, 0.2903, 0.7216], ["O", 0.6992, 0.9918, 0.8061], ["O", 0.6342, 0.5204, 0.9009], ["Ga", 0.9177, 0.5206, 0.7165], ["O", 0.7656, 0.3618, 0.7013], ["O", 0.4662, 0.3597, 0.7006], ["O", 0.0825, 0.6255, 0.8936], ["O", 0.2802, 0.5147, 0.8976], ["O", 0.0096, 0.1032, 0.8013], ["Ga", 0.9976, 0.6808, 0.6593], ["Hf", 0.2892, 0.6222, 0.7645], ["Hf", 0.5212, 0.3303, 0.935], ["O", 0.8687, 0.9063, 0.7603], ["Ga", 0.5774, 0.5853, 0.7693], ["O", 0.787, 0.8187, 0.6905], ["O", 0.4623, 0.9591, 0.6403], ["Hf", 0.1758, 0.1644, 0.937], ["Hf", 0.8166, 0.0108, 0.6666], ["O", 0.9073, 0.2847, 0.9041], ["O", 0.1565, 0.3608, 0.642], ["Hf", 0.8522, 0.33, 0.6654], ["O", 0.3457, 0.3311, 0.9138], ["O", 0.6706, 0.3216, 0.9608], ["O", 0.3683, 0.1828, 0.6421], ["Ga", 0.9558, 0.7969, 0.83], ["Hf", 0.045, 0.2505, 0.8303], ["O", 0.9272, 0.5431, 0.7568], ["N", 0.6465, 0.8243, 0.6432], ["O", 0.6095, 0.6861, 0.8029], ["O", 0.0604, 0.4378, 0.8496], ["O", 0.039, 0.4648, 0.6988], ["O", 0.6214, 0.975, 0.6895], ["O", 0.8103, 0.6306, 0.8381], ["Ga", 0.174, 0.8245, 0.7143], ["O", 0.873, 0.1423, 0.854], ["O", 0.8423, 0.6781, 0.6416], ["O", 0.5519, 0.5043, 0.646], ["O", 0.5433, 0.1833, 0.7426], ["Hf", 0.8634, 0.7864, 0.727], ["O", 0.2037, 0.0013, 0.9124], ["Ga", 0.0722, 0.7188, 0.7721], ["O", 0.4134, 0.6256, 0.6876], ["Hf", 0.345, 0.5027, 0.9391], ["Hf", 0.8303, 0.0648, 0.7715], ["O", 0.1558, 0.8139, 0.9576], ["O", 0.2178, 0.3765, 0.6998], ["O", 0.1117, 0.5911, 0.7958], ["N", 0.1844, 0.3317, 0.9583], ["O", 0.0639, 0.8405, 0.7987], ["Ga", 0.051, 0.9499, 0.8901], ["O", 0.1478, 0.8446, 0.6416], ["Hf", 0.1974, 0.51, 0.6675], ["O", 0.3064, 0.8223, 0.6871], ["O", 0.8452, 0.4778, 0.9132], ["N", 0.9825, 0.7001, 0.7], ["N", 0.0079, 0.5178, 0.6459], ["O", 0.8469, 0.6588, 0.9605], ["O", 0.5102, 0.4131, 0.7872], ["O", 0.3648, 0.8353, 0.9118], ["O", 0.5679, 0.9851, 0.8512], ["N", 0.3475, 0.1529, 0.9564], ["O", 0.8951, 0.2708, 0.8035], ["Ga", 0.6321, 0.597, 0.8341], ["O", 0.5274, 0.6799, 0.9187], ["Ga", 0.9613, 0.4097, 0.7753], ["Hf", 0.6996, 0.7261, 0.8974], ["O", 0.2254, 0.7464, 0.7466], ["Ga", 0.4001, 0.1725, 0.7165], ["Ga", 0.6229, 0.3812, 0.8738], ["O", 0.3925, 0.7333, 0.798], ["Ga", 0.9402, 0.4411, 0.8786], ["N", 0.8751, 0.1823, 0.6937], ["Ga", 0.5292, 0.3262, 0.6636], ["Ga", 0.6957, 0.6942, 0.6572], ["Hf", 0.3265, 0.998, 0.6624], ["Ga", 0.2098, 0.571, 0.8269], ["O", 0.4257, 0.5658, 0.7467], ["O", 0.668, 0.9965, 0.7463], ["O", 0.9087, 0.7807, 0.9063], ["O", 0.1224, 0.438, 0.7551], ["Hf", 0.4667, 0.2195, 0.7795], ["O", 0.0438, 0.146, 0.746], ["O", 0.9919, 0.5012, 0.96], ["Hf", 0.5276, 0.8496, 0.9346], ["O", 0.2081, 0.2704, 0.8539], ["O", 0.2966, 0.1446, 0.7504], ["O", 0.4981, 0.4803, 0.9601], ["Hf", 0.5449, 0.8244, 0.8282], ["Ga", 0.2674, 0.6783, 0.8883], ["Ga", 0.3426, 0.404, 0.8775], ["O", 0.9643, 0.0129, 0.6431], ["O", 0.8596, 0.2537, 0.7485], ["Ga", 0.4034, 0.4819, 0.7095], ["O", 0.0331, 0.1027, 0.9037], ["N", 0.4904, 0.4238, 0.8503], ["Hf", 0.977, 0.6698, 0.9317], ["O", 0.761, 0.3463, 0.8584], ["O", 0.3701, 0.6732, 0.9609], ["O", 0.8075, 0.1598, 0.6397], ["O", 0.3204, 0.6651, 0.64], ["O", 0.5781, 0.1869, 0.8075], ["Ga", 0.3459, 0.3355, 0.8204], ["Hf", 0.1091, 0.0417, 0.7719], ["Ga", 0.313, 0.9665, 0.9389], ["O", 0.0162, 0.942, 0.8529], ["O", 0.8347, 0.1637, 0.9613], ["O", 0.6854, 0.3372, 0.6436], ["Ga", 0.8333, 0.9992, 0.9477]]}, "definitions": "The barrier for holes is the channel's valence edge less the insulator's, and that for electrons is the insulator's conduction edge less the channel's. By our own rule, the glass's valence edge passes over one filled level for every 20 anions, which in oxides usually puts it 0.2 to 0.7 eV under the highest, and with nitrogen can put it further. Its conduction edge passes over up to as many empty levels that are spread over fewer than ten atoms.", "run_times": ["r²SCAN and HSE06 on the channel's crystal (4 atoms): 11 s on 16 vCPUs (Intel Xeon).", "melt, quench and vibrations of the glass with PET-MAD, 6 runs (112 atoms): 1,540 to 2,683 s each on 4 vCPUs (AMD EPYC, Intel Xeon).", "r²SCAN relaxation of the glass in the DFT code, 6 runs (112 atoms): 340 to 745 s each on 16 vCPUs (AMD EPYC, Intel Xeon).", "levels of the glass in the DFT code, once with HSE06 and twice with dielectric-dependent PBE0, 6 runs (112 atoms): 468 to 1,020 s each on 16 vCPUs (AMD EPYC).", "melt and quench of the insulator on the channel with PET-MAD, 10 runs (294 atoms): 734 to 3,215 s each on 16 vCPUs (AMD EPYC, Intel Xeon).", "r²SCAN relaxation of the stack in the DFT code, 10 runs (384 atoms): 381 to 881 s each on 16 vCPUs (AMD EPYC, Intel Xeon)."]}